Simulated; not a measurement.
{"formula": "KNa2SbSe4", "space_group": "I-42m", "property": "refractive index and optical absorption", "method": {"name": "r²SCAN+rVV10 by independent particles, moved to HSE06's gap, without excitons, local fields, phonons or spin–orbit coupling", "program": "dft", "known_error": "In our tests on 54 crystals with direct gaps over 1.2 eV, it missed the refractive index measured below the gap by 3% on average, while Abbe numbers were about a quarter too high, and absorption near the edge was often only half the measured."}, "notes": ["If p, d or f levels of Sb form a band edge, spin–orbit coupling mixes them, which can brighten a weak or forbidden transition, though not one that parity forbids.", "The onsets share the error of HSE06's gap. In our tests on 150 semiconductors to which it gave 1 to 4 eV, HSE06 missed the measured gap by 0.3 eV on average, and was up to about 1 eV too narrow in ionic ones.", "Coordinates of k are in the reciprocal axes of the conventional cell.", "The remaining notes are on the crystal's structure and ground state.", "The gap in r²SCAN+rVV10 is typically 20 to 30% too narrow, by our tests."], "structure": {"cell": {"a": 7.592, "c": 8.41}, "sites": [["K", "2a", 0, 0, 0], ["Na", "4d", 0, 0.5, 0.25], ["Sb", "2b", 0, 0, 0.5], ["Se", "8i", 0.1928, 0.1928, 0.3364]], "relaxed_in": "r²SCAN+rVV10", "starting_structure": "a calculated one from the Alexandria database"}, "values": {"refractive_index_at_long_wavelengths": 2.17, "electronic_permittivity": 4.71, "refractive_index_at_589_nm": 2.33, "refractive_index_at_589_nm_by_polarisation": {"across c": 2.35, "along c": 2.29}, "birefringence_at_long_wavelengths": 0.056, "birefringence_at_589_nm": 0.062, "abbe_number": null, "onset_of_direct_absorption_at_1_per_μm_eV": 2.94, "onset_above_band_gap_eV": 0.53, "onset_of_direct_absorption_at_10_per_μm_eV": 3.18, "direct_absorption_at_589_nm_per_μm": 0, "efficiency_of_an_ideal_solar_cell_0.5_μm_thick_by_direct_absorption_percent": 5.5}, "ground_state": {"method": "r²SCAN+rVV10", "program": "dft", "energy_above_hull_meV_per_atom": 13, "magnetic_order": "none"}, "notes_on_the_results": {"notes": ["Every transition is moved up by 0.64 eV, which makes the least direct gap 2.41 eV, as in HSE06. That is also its band gap.", "The transition across r²SCAN+rVV10's least direct gap, at the zone-boundary point k = (0, 0, 1), is forbidden or nearly so: its Kane energy 2|p|²/m is under 0.01 eV. The first transition at that point whose mean Kane energy is 1 eV or more lies 2.19 eV higher.", "Direct absorption that is under 1 per μm, but can still matter in a thick piece, begins at the least direct gap of 2.41 eV.", "The polarisations' onsets lie close together: their spread, from where one reaches 1 per μm to where all do, is 0.04 eV.", "Up to 9 eV, the mean ε₂, smoothed by 0.1 eV, has peaks of 5.0 at 3.6 eV, 10 at 5.9 eV and 6.0 at 7.7 eV.", "The mean index rises by 0.1688 from 656 to 486 nm, for an Abbe number of 7.9, which doesn't count, since the crystal absorbs at or near those wavelengths.", "Sunlight (AM1.5G) offers 7.3 mA/cm² above the band gap of 2.41 eV, of which a film 500 nm thick on a mirror, with no reflection at its front, absorbs 2.8. With only the radiative loss of a perfect absorber with that gap, a film's efficiency would be 5.5%."]}, "run_times": {"this_property": ["HSE06 single point with band energies (8 atoms, 45 k-points, bands at 5 k-points): 31 s on 16 vCPUs (AMD EPYC).", "r²SCAN+rVV10 single point with independent-particle optics (8 atoms, 4×4×4 k-mesh, 96 bands, k·p interpolation between the k-points): 50 s on 4 vCPUs (Intel Xeon).", "r²SCAN+rVV10 single point with independent-particle optics (8 atoms, 4×4×4 k-mesh, 1 k-point for the optics, 16 empty bands): 25 s on 4 vCPUs (Intel Xeon).", "Together these used 13 vCPU-minutes."]}}